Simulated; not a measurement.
{"formula": "K6TeBr4", "space_group": "Cmcm", "property": "electric field gradients and quadrupole couplings", "method": {"name": "r²SCAN+rVV10", "program": "dft", "known_error": "In our tests on 74 crystals, 83 quadrupole couplings of various elements lay typically 10% from the measured ones, and within 25% four times in five, though small ones can be far off."}, "notes": ["The gradients are for atoms at rest. Vzz is the tensor's principal value of largest size. A coupling is the size of eQVzz/h, for the isotope's tabulated quadrupole moment Q (Stone, IAEA, INDC(NDS)-0833, 2021). A site's number counts its element's sites in the structure's order.", "Spin–orbit coupling is left out, which can move the gradients at and beside Te. In our tests it moved some heavy elements' by next to nothing, and Bi's in Bi₂Se₃ by over half.", "The remaining notes are on the crystal's structure and ground state.", "The gap in r²SCAN+rVV10 is typically 20 to 30% too narrow, by our tests."], "caution": "Some of these results are doubtful; see the notes after them.", "structure": {"cell": {"a": 4.769, "b": 15.118, "c": 22.897}, "sites": [["K", "4a", 0, 0, 0], ["K", "4c", 0, 0.187, 0.25], ["K", "8f", 0, 0.2649, 0.5924], ["K", "8f", 0, 0.4495, 0.1651], ["Te", "4c", 0, 0.8413, 0.25], ["Br", "8f", 0, 0.0923, 0.1267], ["Br", "8f", 0, 0.361, 0.0381]], "relaxed_in": "r²SCAN+rVV10", "starting_structure": "a calculated one from the Alexandria database"}, "values": {"sites": {"K1": {"Vzz_1e21_V_per_m2": 0.52, "asymmetry": 0.85, "isotope": "39K", "quadrupole_coupling_size_MHz": 0.762, "highest_NQR_line_MHz": 0.425}, "K2": {"Vzz_1e21_V_per_m2": 0.21, "asymmetry": 0.78, "isotope": "39K", "quadrupole_coupling_size_MHz": 0.306, "highest_NQR_line_MHz": 0.168}, "K3": {"Vzz_1e21_V_per_m2": -0.36, "asymmetry": 0.8, "isotope": "39K", "quadrupole_coupling_size_MHz": 0.529, "highest_NQR_line_MHz": 0.292}, "K4": {"Vzz_1e21_V_per_m2": 2.15, "asymmetry": 0.03, "isotope": "39K", "quadrupole_coupling_size_MHz": 3.14, "highest_NQR_line_MHz": 1.57}, "Te": {"Vzz_1e21_V_per_m2": -11.5, "asymmetry": 0.37}, "Br1": {"Vzz_1e21_V_per_m2": 1.91, "asymmetry": 0.85, "Vzz_axis": "along a", "isotope": "79Br", "quadrupole_coupling_size_MHz": 14.3, "highest_NQR_line_MHz": 7.94}, "Br2": {"Vzz_1e21_V_per_m2": -1.2, "asymmetry": 0.49, "Vzz_axis": "at 53° to its shortest bond (to K)", "isotope": "79Br", "quadrupole_coupling_size_MHz": 8.93, "highest_NQR_line_MHz": 4.65}}}, "ground_state": {"method": "r²SCAN+rVV10", "program": "dft", "energy_above_hull_meV_per_atom": 34, "magnetic_order": "none"}, "notes_on_the_results": {"notes": ["By Löwdin's projections, Br1's p orbital along the axis of Vzz holds 1.93 electrons, and the two across it 1.93 each on average; Br2's p orbital along the axis of Vzz holds 1.93 electrons, and the two across it 1.93 each on average. These counts move charge from anions to cations, so they compare only between sites with like neighbours, and to about 0.03 electron. In our tests an imbalance of under 0.2 electron followed the gradient poorly.", "Where the asymmetry is near 1, Vzz's sign and axis say little."]}, "run_times": {"this_property": ["r²SCAN+rVV10 single point with electric field gradients (22 atoms, 48 k-points): 23 s on 16 vCPUs (Intel Xeon).", "r²SCAN+rVV10 single point (22 atoms, 48 k-points): 24 s on 16 vCPUs (Intel Xeon).", "Together these used 13 vCPU-minutes."]}}